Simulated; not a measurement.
{"formula": "CsI", "space_group": "Pm-3m", "property": "the optical frequencies, with the atoms that move in each", "method": {"name": "lattice dynamics at Γ, starting from the crystal as relaxed in revPBE+D3", "program": "our DFT code", "run_in": "revPBE+D3", "as_run": ["Our DFT code calculated the vibrations at Γ by perturbation theory in revPBE+D3, for the relaxed crystal."], "in_general": "The harmonic frequencies at the zone centre of the primitive cell are calculated in the ground state's own method and magnetic order, for a metal or an insulator. They leave out the longitudinal shift, anharmonicity and the rest of the zone, so they can't show that a crystal is stable. Against 15 or more crystals' measurements, r²SCAN's and HSE06's highest frequency was typically 2 or 3% off, more if soft. Our DFT code gives the force constants, or VASP the forces on displaced atoms, from which our own scripts take them. The scripts impose the crystal's symmetry and the acoustic sum rule, and find the modes."}, "notes": ["Our DFT code calculated the vibrations at Γ by perturbation theory in revPBE+D3, for the relaxed crystal."], "values": {"lowest_optical_vibration_at_Γ_in_cm⁻¹": 54, "highest_vibration_at_Γ_without_the_longitudinal_shift_in_cm⁻¹": 54}, "structure": {"cell": {"a": 4.614}, "sites": [["Cs", "1a", 0, 0, 0], ["I", "1b", 0.5, 0.5, 0.5]], "relaxed_in": "revPBE+D3", "starting_structure": "a measured one from the Crystallography Open Database"}, "notes_on_the_results": {"notes": ["Optical vibrations at Γ in cm⁻¹: 54 (×3). Its kinetic energy is 51% I and 49% Cs. In a polar crystal these are the transverse frequencies.", "Each element's frequency in cm⁻¹, if one of its atoms moved in every primitive cell, all in step, with the other atoms held, as a root mean square over sites and directions: Cs 38 and I 39. The root mean square of all the frequencies at Γ, with the three acoustic ones as zero, is 38 cm⁻¹."]}, "run_times": {"this_calculation": ["Our DFT code, revPBE+D3 DFPT Γ-point phonons with their ground state (2 atoms, 5×5×5 k-mesh): 4 s on 4 vCPUs (Intel Xeon)."]}}